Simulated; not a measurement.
{"formula": "Y3RuAl3", "space_group": "C2/m", "property": "Mössbauer parameters", "of": {"nucleus": "99Ru"}, "method": {"name": "r²SCAN", "program": "dft", "known_error": "In our tests its isomer shifts missed 11 measured ones by 0.06 mm/s on average, of a range of 1.9."}, "notes": ["The parameters are for atoms at rest. Velocities are for the γ ray of 89.4 keV. The coupling is eQVzz, for the excited level's tabulated quadrupole moment Q of +231 mb (Stone, IAEA, INDC(NDS)-0833, 2021).", "The isomer shift is against Ru metal, from the density at the nucleus by a straight line that is fitted to the measured shifts of 11 sites. Four of those are complex ions, which we calculated in salts of our own choice. We haven't compared this nucleus's calculated couplings with measured ones."], "values": {"sites": {"Ru": {"isomer_shift_mm_per_s": -0.01, "quadrupole_coupling_mm_per_s": -0.69, "Vzz_1e21_V_per_m2": -8.87, "asymmetry": 0.54, "Vzz_axis": "at 57° to its shortest bond (to Al)"}}}, "structure": {"cell": {"a": 11.237, "b": 3.895, "c": 15.177, "beta": 106.5}, "sites": [["Y", "4i", 0.0185, 0, 0.3867], ["Y", "4i", 0.1212, 0, 0.9218], ["Y", "4i", 0.2382, 0, 0.2403], ["Ru", "4i", 0.2782, 0, 0.6263], ["Al", "4i", 0.3225, 0, 0.466], ["Al", "4i", 0.4019, 0, 0.9247], ["Al", "4i", 0.4769, 0, 0.7709]], "relaxed_in": "r²SCAN", "starting_structure": "a calculated one from the Alexandria database"}, "ground_state": {"method": "r²SCAN", "program": "dft", "energy_above_hull_meV_per_atom": 71, "magnetic_order": "none"}, "notes_on_the_results": {"notes": ["By Löwdin's projections, Ru's d orbitals hold 7.64 electrons, and dxy + dx²−y² − (dxz + dyz)/2 − dz² is +0.10, with z along the axis of Vzz. These counts move charge from anions to cations, so they compare only between sites with like neighbours, and to about 0.03 electron. A positive imbalance makes Vzz more positive, but uneven p orbitals, which aren't counted, often outweigh it."]}, "run_times": {"this_property": ["r²SCAN single point with electric field gradients, 2 runs (14 atoms): 12 s (324 k-points) and 23 s (720 k-points) on 16 vCPUs (AMD EPYC).", "r²SCAN single point (14 atoms, 324 k-points): 16 s on 16 vCPUs (AMD EPYC).", "Together these used 14 vCPU-minutes."]}}